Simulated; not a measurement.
{"formula": "Pd2CuIn", "space_group": "Pmmn", "property": "optical response and colour of a metal", "method": {"name": "r²SCAN", "program": "dft", "known_error": "In our tests on 21 metals, its reflectance near 633 nm missed the measured one by 4 percentage points in the median, but by 19 to 28 in copper, TiN and AuAl₂, and in an earlier test by 38 in VN."}, "notes": ["The spectrum is that of independent particles, without local fields or spin–orbit coupling. The free electrons' damping isn't calculated, but taken as 0.1 eV. The transitions between bands are smeared by 0.1 eV, and their lifetimes, which would smooth peaks and dips, are left out.", "A reflectance is a flat surface's at normal incidence, and the colour is that of its mirror reflection in daylight. They and ε are means over polarisations. The film is free-standing and has that mean ε, and the sunlight is AM1.5G. The sphere is far smaller than the wavelength, and a value for a range is a mean over photon energy.", "r²SCAN puts the filled d bands of Cu too high, so any transitions from them begin too low, in a true metal by some tenths of an eV.", "The lowest plasmon is taken as the first energy at which ε₁ rises through zero with an ε₂ under 2, or under 5 if that zero is sharp."], "caution": "The crystal's structure or ground state is in some doubt; see the notes after the results.", "structure": {"origin_choice": 2, "cell": {"a": 4.547, "b": 5.815, "c": 4.612}, "sites": [["Pd", "4e", 0.25, -0.0001, 0.211], ["Cu", "2a", 0.25, 0.25, 0.7182], ["In", "2b", 0.25, 0.75, 0.7082]], "relaxed_in": "r²SCAN", "starting_structure": "a calculated one from the Alexandria database"}, "values": {"unscreened_plasma_energy_of_free_electrons_eV": 7.05, "least_unscreened_plasma_energy_over_polarisations_eV": 5.8, "polarisation_of_plasmon_and_onset": "along a", "lowest_plasmon_eV": null, "interband_onset_eV": null, "reflectance_percent": {"450 nm": 50, "550 nm": 57, "633 nm": 61, "650 nm": 62}, "permittivity_at_633_nm": {"ε1": -6.7, "ε2": 12}, "interband_ε2": {"0.5 eV": 29, "0.75 eV": 15, "1 eV": 10, "1.25 eV": 9.3, "1.5 eV": 11, "2 eV": 11, "3 eV": 7.6, "5 eV": 6.1}, "plasmonic_quality_−ε1/ε2_at_633_nm": 0.55, "colour_CIELAB": {"L*": 80, "a*": 0, "b*": 7, "C*": 7}, "sunlight_absorbed_by_an_opaque_piece_percent": 31, "daylight_through_a_10_nm_film_percent": 35, "width_of_hyperbolic_range_eV": 0.0, "absorption_of_a_small_sphere_in_water_um2_per_um3": {"400 to 700 nm": 27, "700 to 1350 nm": 5.1}, "mean_interband_ε2_from_800_to_2500_nm": 13}, "ground_state": {"method": "r²SCAN", "program": "dft", "energy_above_hull_meV_per_atom": 16, "magnetic_order": "none"}, "notes_on_the_results": {"notes": ["The free electrons' plasma energy is 7.05 eV (7.7 along a, 5.8 along b and 7.5 along c). The plasmon is given for light polarised along a, where the crystal conducts best. That polarisation's ε₁ first rises through zero at 3.86 eV, but with an ε₂ of 6.2 that is too damped to count as a plasmon. That polarisation has no plasmon up to 24 eV.", "Up to 8 eV, the mean ε₂ of the transitions between bands has a local peak of 12 at 1.9 eV. For light polarised along a, the ε₂ of the transitions between bands is already over 1 at 0.3 eV, the lowest energy that is looked at, so no onset is given.", "At 633 nm, depending on the polarisation, it reflects 64% along a, 56% along b and 63% along c, a contrast of 7 points by the unrounded values.", "The absorption of a small sphere of it in water has no strong, clear peak between 0.5 and 5 eV, but rises to 71 μm² per μm³ by 5 eV. The sphere's plasmon needs ε₁ near −3.5 and a small ε₂.", "From 5.38 eV to 6.35 eV, ε₁ is negative for one polarisation and positive for another, and that is the widest of several such stretches. But to count as hyperbolic it has to be larger in size than ε₂ in both, and no such range is 0.05 eV wide. Within that stretch it comes nearest at 6.05 eV, where ε is 0.31 + 4.4i along a, 0.26 + 4.5i along b and −0.30 + 4.2i along c.", "The remaining notes are on the crystal's structure and ground state.", "The crystal lies 16 meV per atom above another structure of this formula, one from OQMD in space group I4/mmm."]}, "run_times": {"this_property": ["r²SCAN single point with independent-particle optics (8 atoms, 490 k-points, 245-point k-mesh for the optics, 130 bands, k·p interpolation between the k-points): 2.7 min on 4 vCPUs (Intel Xeon)."]}}